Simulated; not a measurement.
{"formula": "MoCr", "space_group": "Imma", "property": "orbital make-up of the electronic states", "method": {"name": "r²SCAN, with Löwdin's projections of the states", "program": "our DFT code", "known_error": "In our tests on 61 crystals, our DFT code and VASP agreed within 0.05 eV on a centre and 1 point on a share nine times in ten, but another choice of orbitals often changes a share by 10 to 60% of itself, and typically moves a centre by 0.1 eV, or by 0.3 for an early metal's d and 0.7 for a metal's p."}, "notes": ["Our DFT code projects the states on free atoms' orbitals, made orthogonal by Löwdin's method, and our own script averages over energy, so counts and shares are approximate.", "A shell's centre is the mean energy of the middle 80% of its filled states, over all its element's atoms, and its marks are the means around their 10% and 90% points. Its count includes its share of the bonds, so a formally empty shell has one too.", "Energies are from the Fermi level, and states are counted down to −17 eV. A shell may have gaps between its marks, so its centre is a mean and needn't be a level. Weight in a distant band can pull a mark far out, and the centre too.", "Densities of states are of both spins, and are converged to about 5%, except beside narrow peaks and in dips. Those at the Fermi level are averaged over about 0.1 eV, so beside a steep edge they take in its tail.", "The rest of the states lies in shells that aren't named, such as most elements' outer s, or in no orbital, as between the atoms. Most metals' empty p shells aren't projected on, so their neighbours' counts and shares take in part of that weight.", "The remaining notes are on the crystal's structure and ground state.", "r²SCAN puts the magnetic metals Cr, Fe and Co too low in energy beside many of their compounds, so one that has been made can seem unstable, most of all where that element is among its competing phases.", "r²SCAN can give a metal moments that are too large, or that the real one lacks, and can choose the wrong order."], "structure": {"cell": {"a": 3.057, "b": 4.281, "c": 8.612}, "sites": [["Mo", "4e", 0, 0.25, 0.1268], ["Cr", "4e", 0, 0.25, 0.6226]], "relaxed_in": "r²SCAN", "starting_structure": "a calculated one from the Alexandria database"}, "values": {"filled_shells": {"Mo 4d": {"electrons_per_atom": 5.2, "centre_eV": -2.84, "lower_mark_eV": -4.6, "upper_mark_eV": -1.1}, "Cr 3d": {"electrons_per_atom": 5.0, "centre_eV": -2.32, "lower_mark_eV": -4.1, "upper_mark_eV": -0.9}}, "states_at_the_fermi_level_per_eV_per_atom": 0.32, "mean_states_per_eV_per_atom_in_ranges_from_the_fermi_level": {"−1.5 to 0 eV": 0.88, "−0.3 to 0 eV": 0.34, "0 to 0.3 eV": 0.31, "0 to 1.5 eV": 1.18}, "shares_at_the_fermi_level_percent": {"Cr 3d": 44, "Mo 4d": 36, "the rest": 20}, "states_at_the_fermi_level_per_eV_per_atom_of_its_element": {"Mo 4d": 0.23, "Cr 3d": 0.28}}, "ground_state": {"method": "r²SCAN", "program": "our DFT code", "energy_above_hull_meV_per_atom": 161, "magnetic_order": "antiferromagnetic"}, "notes_on_the_results": {"notes": ["Within 1.5 eV of the Fermi level the density of states, per eV and atom and averaged over about 0.1 eV, is highest (1.93) at +0.90 eV. Within 1.5 eV of the Fermi level it is lowest (0.31) at +0.15 eV.", "The remaining notes are on the crystal's structure and ground state.", "Another structure of this formula, one from the Materials Project in space group Cmmm, lies 33 meV per atom below the crystal."]}, "run_times": {"this_property": ["Our DFT code, r²SCAN single point with density of states (8 atoms, 384 k-points, 2,520-point k-mesh for the density of states, spin-polarised): 44 s on 16 vCPUs (Intel Xeon)."]}}